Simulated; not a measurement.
{"series": "O K edges: perfect cells of amorphous In–Ga–Zn oxide (In:Ga:Zn = 2:1:3)", "what_changes": "the cell, or the atom", "about": "These values are gathered from the members' own records, and the series may have further members that aren't given here. A pair of members is compared in the methods that have both. The methods disagree on it if two put it in opposite orders, each by more than any stated margin, and it's otherwise too close to tell if one is within that margin. Signs are counted likewise. A percentage is null where the mean size is within the margin. Agreement between methods doesn't show that they're right.", "quantities": [{"quantity": "the edge of an O drawn at random, in eV", "methods_and_checks": ["Plane-wave PAW DFT in VASP 6.6.1, with the potentials In_d, Ga_d_GW, Zn, O and H, at 450 eV, in a periodic amorphous cell of about 72 metal atoms, made self-consistent at the one k-point (¼, ¼, ¼). Each run begins with a rough one in PBEsol, which in a charged cell gives a BRMIX warning, as it starts from neutral atoms. Every run is a single point at a structure that r²SCAN relaxed in our DFT code, in a cell that a learned potential had quenched. The O K edge is the absorption of X-rays by one O's 1s electron, in the dipole approximation, as the mean of three polarisations. The cell is made self-consistent, without spin, with a whole 1s electron or half of one taken from that O and from the cell, in the meta-GGA r²SCAN or LAK. With that density held, the empty levels are found at four special k-points. A line's energy is its level, plus the cost in total energy of the whole hole in the same functional, plus one constant for each method, which puts crystalline ZnO's highest peak at 537.6 eV, the median of seven published spectra, which span 1.1 eV. Lines are Gaussians, 1 eV wide at half height, and there are no vibrations or excitations of a second electron. Everything is for 528 to 548 eV. The edge is where the cross-section first reaches 0.25 Mb, the mean energy is weighted by it, and a peak is a maximum that stands out by 3% of the highest. An initial-state shift is the depth of r²SCAN's 1s level with no hole, less the mean in the perfect cell. The O were drawn at random. In, Ga and Zn count as bonded to O within 2.65, 2.35 and 2.5 Å, and to H within 2.45, 2.2 and 2.25, and H to O within 1.3. At three sites in r²SCAN with a whole hole, a 3×3×3 mesh in place of the four k-points changed the cross-section by 1% on average, and moved the edge and peaks by at most 0.1 eV, though a faint peak can come or go. No larger cell was tried, and no second code has repeated a spectrum. Six measured peaks of crystalline β-Ga₂O₃, In₂O₃ and Mg(OH)₂ were compared with our nearest ones. On the scale that we had fixed beforehand, from the highest peaks of ZnO and MgO, r²SCAN's with a whole hole were 1.0 eV off on average, or 30% of the peaks' spacing, which misses our bar of 15%. That matched different peaks of MgO, so after seeing the spectra we set the scale here on ZnO alone. On it the miss is 0.5 eV (15%) with a whole hole in either functional, which is no fresh test. Half a hole does as well on the oxides, but gives no separate first peak in the hydroxide. The heights weren't checked, and we found no measured spectrum of a film like these or of a defect."], "members": [{"member": "cell 1, O 131 (InGa3)", "r²SCAN, whole hole": 532.52, "r²SCAN, half a hole": 532.42, "LAK, whole hole": 532.5}, {"member": "cell 1, O 137 (Ga2Zn)", "r²SCAN, whole hole": 532.72, "r²SCAN, half a hole": 532.78, "LAK, whole hole": 532.7}, {"member": "cell 1, O 141 (InGaZn2)", "r²SCAN, whole hole": 532.1, "r²SCAN, half a hole": 531.97, "LAK, whole hole": 532.03}, {"member": "cell 1, O 148 (In3Zn)", "r²SCAN, whole hole": 531.95, "r²SCAN, half a hole": 531.78, "LAK, whole hole": 531.94}, {"member": "cell 1, O 151 (GaZn2)", "r²SCAN, whole hole": 532.05, "r²SCAN, half a hole": 531.95, "LAK, whole hole": 531.94}, {"member": "cell 1, O 159 (In3Zn)", "r²SCAN, whole hole": 531.82, "r²SCAN, half a hole": 531.64, "LAK, whole hole": 531.81}, {"member": "cell 1, O 86 (In3Zn)", "r²SCAN, whole hole": 531.98, "r²SCAN, half a hole": 531.79, "LAK, whole hole": 531.98}, {"member": "cell 1, O 99 (InZn3)", "r²SCAN, whole hole": 531.35, "r²SCAN, half a hole": 531.1, "LAK, whole hole": 531.29}, {"member": "cell 2, O 100 (InGaZn2)", "r²SCAN, whole hole": 531.88, "r²SCAN, half a hole": 531.82, "LAK, whole hole": 531.79}, {"member": "cell 2, O 110 (GaZn2)", "r²SCAN, whole hole": 532.36, "r²SCAN, half a hole": 532.58, "LAK, whole hole": 532.27}, {"member": "cell 2, O 144 (In2Zn2)", "r²SCAN, whole hole": 531.46, "r²SCAN, half a hole": 531.31, "LAK, whole hole": 531.42}, {"member": "cell 2, O 147 (InGaZn2)", "r²SCAN, whole hole": 532.64, "r²SCAN, half a hole": 532.51, "LAK, whole hole": 532.59}, {"member": "cell 2, O 73 (In2Zn2)", "r²SCAN, whole hole": 532.02, "r²SCAN, half a hole": 531.91, "LAK, whole hole": 531.95}, {"member": "cell 2, O 87 (Ga2Zn2)", "r²SCAN, whole hole": 532.78, "r²SCAN, half a hole": 532.85, "LAK, whole hole": 532.74}, {"member": "cell 2, O 93 (In3Zn)", "r²SCAN, whole hole": 531.63, "r²SCAN, half a hole": 531.49, "LAK, whole hole": 531.59}, {"member": "cell 2, O 94 (InZn3)", "r²SCAN, whole hole": 531.88, "r²SCAN, half a hole": 531.62, "LAK, whole hole": 531.83}, {"member": "cell 3, O 113 (InGaZn2)", "r²SCAN, whole hole": 532.32, "r²SCAN, half a hole": 532.39, "LAK, whole hole": 532.29}, {"member": "cell 3, O 123 (In2GaZn)", "r²SCAN, whole hole": 532.5, "r²SCAN, half a hole": 532.42, "LAK, whole hole": 532.44}, {"member": "cell 3, O 133 (In2Zn2)", "r²SCAN, whole hole": 531.87, "r²SCAN, half a hole": 531.67, "LAK, whole hole": 531.79}, {"member": "cell 3, O 143 (In2GaZn)", "r²SCAN, whole hole": 532.19, "r²SCAN, half a hole": 532.1, "LAK, whole hole": 532.12}, {"member": "cell 3, O 85 (InGaZn)", "r²SCAN, whole hole": 532.06, "r²SCAN, half a hole": 531.96, "LAK, whole hole": 532.03}, {"member": "cell 3, O 87 (In3Zn)", "r²SCAN, whole hole": 531.83, "r²SCAN, half a hole": 531.7, "LAK, whole hole": 531.71}, {"member": "cell 3, O 95 (InGaZn2)", "r²SCAN, whole hole": 532.51, "r²SCAN, half a hole": 532.42, "LAK, whole hole": 532.41}, {"member": "cell 3, O 99 (GaZn3)", "r²SCAN, whole hole": 532.78, "r²SCAN, half a hole": 532.74, "LAK, whole hole": 532.74}, {"member": "cell 4, O 100 (Zn4)", "r²SCAN, whole hole": 531.95, "r²SCAN, half a hole": 531.73, "LAK, whole hole": 531.83}, {"member": "cell 4, O 105 (In2Zn2)", "r²SCAN, whole hole": 531.17, "r²SCAN, half a hole": 530.88, "LAK, whole hole": 531.11}, {"member": "cell 4, O 119 (InGaZn)", "r²SCAN, whole hole": 531.66, "r²SCAN, half a hole": 531.57, "LAK, whole hole": 531.57}, {"member": "cell 4, O 127 (In2Zn2)", "r²SCAN, whole hole": 531.51, "r²SCAN, half a hole": 531.37, "LAK, whole hole": 531.46}, {"member": "cell 4, O 146 (In2Zn2)", "r²SCAN, whole hole": 531.87, "r²SCAN, half a hole": 531.67, "LAK, whole hole": 531.82}, {"member": "cell 4, O 78 (In3)", "r²SCAN, whole hole": 531.56, "r²SCAN, half a hole": 531.42, "LAK, whole hole": 531.53}, {"member": "cell 4, O 87 (In4)", "r²SCAN, whole hole": 531.44, "r²SCAN, half a hole": 531.24, "LAK, whole hole": 531.42}, {"member": "cell 4, O 94 (InGaZn3)", "r²SCAN, whole hole": 532.4, "r²SCAN, half a hole": 532.29, "LAK, whole hole": 532.37}, {"member": "cell 5, O 121 (GaZn3)", "r²SCAN, whole hole": 532.48, "r²SCAN, half a hole": 532.54, "LAK, whole hole": 532.42}, {"member": "cell 5, O 125 (InZn2)", "r²SCAN, whole hole": 531.62, "r²SCAN, half a hole": 531.52, "LAK, whole hole": 531.49}, {"member": "cell 5, O 134 (GaZn3)", "r²SCAN, whole hole": 532.12, "r²SCAN, half a hole": 532.3, "LAK, whole hole": 532.06}, {"member": "cell 5, O 143 (InGaZn)", "r²SCAN, whole hole": 531.72, "r²SCAN, half a hole": 531.43, "LAK, whole hole": 531.63}, {"member": "cell 5, O 147 (InGaZn2)", "r²SCAN, whole hole": 532.41, "r²SCAN, half a hole": 532.4, "LAK, whole hole": 532.31}, {"member": "cell 5, O 75 (InZn3)", "r²SCAN, whole hole": 531.91, "r²SCAN, half a hole": 531.65, "LAK, whole hole": 531.85}, {"member": "cell 5, O 95 (In2GaZn)", "r²SCAN, whole hole": 532.29, "r²SCAN, half a hole": 532.19, "LAK, whole hole": 532.25}, {"member": "cell 5, O 97 (InGaZn2)", "r²SCAN, whole hole": 532.78, "r²SCAN, half a hole": 532.72, "LAK, whole hole": 532.74}, {"member": "cell 6, O 104 (InGaZn2)", "r²SCAN, whole hole": 532.0, "r²SCAN, half a hole": 531.91, "LAK, whole hole": 531.97}, {"member": "cell 6, O 110 (In2Zn2)", "r²SCAN, whole hole": 531.99, "r²SCAN, half a hole": 531.78, "LAK, whole hole": 532.0}, {"member": "cell 6, O 113 (InGaZn)", "r²SCAN, whole hole": 532.34, "r²SCAN, half a hole": 532.32, "LAK, whole hole": 532.32}, {"member": "cell 6, O 119 (In3Zn)", "r²SCAN, whole hole": 531.13, "r²SCAN, half a hole": 530.94, "LAK, whole hole": 531.07}, {"member": "cell 6, O 131 (InGaZn2)", "r²SCAN, whole hole": 532.38, "r²SCAN, half a hole": 532.26, "LAK, whole hole": 532.32}, {"member": "cell 6, O 160 (InGaZn2)", "r²SCAN, whole hole": 532.59, "r²SCAN, half a hole": 532.52, "LAK, whole hole": 532.52}, {"member": "cell 6, O 86 (In2GaZn)", "r²SCAN, whole hole": 531.65, "r²SCAN, half a hole": 531.42, "LAK, whole hole": 531.6}, {"member": "cell 6, O 95 (In2Ga)", "r²SCAN, whole hole": 531.12, "r²SCAN, half a hole": 531.06, "LAK, whole hole": 531.04}, {"member": "cell 7, O 102 (InZn3)", "r²SCAN, whole hole": 532.46, "r²SCAN, half a hole": 532.44, "LAK, whole hole": 532.34}, {"member": "cell 7, O 117 (InGaZn2)", "r²SCAN, whole hole": 532.75, "r²SCAN, half a hole": 532.68, "LAK, whole hole": 532.72}, {"member": "cell 7, O 153 (Ga2Zn2)", "r²SCAN, whole hole": 531.83, "r²SCAN, half a hole": 531.8, "LAK, whole hole": 531.7}, {"member": "cell 7, O 156 (In2GaZn)", "r²SCAN, whole hole": 532.19, "r²SCAN, half a hole": 532.06, "LAK, whole hole": 532.16}, {"member": "cell 7, O 77 (InZn2)", "r²SCAN, whole hole": 531.74, "r²SCAN, half a hole": 531.64, "LAK, whole hole": 531.64}, {"member": "cell 7, O 78 (In2Zn2)", "r²SCAN, whole hole": 531.78, "r²SCAN, half a hole": 531.55, "LAK, whole hole": 531.7}, {"member": "cell 7, O 80 (GaZn2)", "r²SCAN, whole hole": 532.12, "r²SCAN, half a hole": 532.13, "LAK, whole hole": 531.96}, {"member": "cell 7, O 92 (In4Zn)", "r²SCAN, whole hole": 531.65, "r²SCAN, half a hole": 531.42, "LAK, whole hole": 531.63}], "agreement": {"margin": 0.1, "all methods": {"on_each_member's_sign": {"agree": 56, "disagree": 0}, "on_each_pair's_order": {"agree": 1255, "disagree": 8, "too_close_to_tell": 277}}, "r²SCAN, half a hole against r²SCAN, whole hole": {"on_each_member's_sign": {"agree": 56, "disagree": 0}, "on_each_pair's_order": {"agree": 1286, "disagree": 4, "too_close_to_tell": 250}, "mean_difference": -0.108, "mean_absolute_difference_as_percent_of_the_mean_size": 0.0, "mean_absolute_difference_in_changes_between_members_as_percent_of_their_mean_size": 23.3}, "LAK, whole hole against r²SCAN, whole hole": {"on_each_member's_sign": {"agree": 56, "disagree": 0}, "on_each_pair's_order": {"agree": 1312, "disagree": 0, "too_close_to_tell": 228}, "mean_difference": -0.06, "mean_absolute_difference_as_percent_of_the_mean_size": 0.0, "mean_absolute_difference_in_changes_between_members_as_percent_of_their_mean_size": 8.2}}}, {"quantity": "the mean energy of an O drawn at random, in eV", "methods_and_checks": ["Plane-wave PAW DFT in VASP 6.6.1, with the potentials In_d, Ga_d_GW, Zn, O and H, at 450 eV, in a periodic amorphous cell of about 72 metal atoms, made self-consistent at the one k-point (¼, ¼, ¼). Each run begins with a rough one in PBEsol, which in a charged cell gives a BRMIX warning, as it starts from neutral atoms. Every run is a single point at a structure that r²SCAN relaxed in our DFT code, in a cell that a learned potential had quenched. The O K edge is the absorption of X-rays by one O's 1s electron, in the dipole approximation, as the mean of three polarisations. The cell is made self-consistent, without spin, with a whole 1s electron or half of one taken from that O and from the cell, in the meta-GGA r²SCAN or LAK. With that density held, the empty levels are found at four special k-points. A line's energy is its level, plus the cost in total energy of the whole hole in the same functional, plus one constant for each method, which puts crystalline ZnO's highest peak at 537.6 eV, the median of seven published spectra, which span 1.1 eV. Lines are Gaussians, 1 eV wide at half height, and there are no vibrations or excitations of a second electron. Everything is for 528 to 548 eV. The edge is where the cross-section first reaches 0.25 Mb, the mean energy is weighted by it, and a peak is a maximum that stands out by 3% of the highest. An initial-state shift is the depth of r²SCAN's 1s level with no hole, less the mean in the perfect cell. The O were drawn at random. In, Ga and Zn count as bonded to O within 2.65, 2.35 and 2.5 Å, and to H within 2.45, 2.2 and 2.25, and H to O within 1.3. At three sites in r²SCAN with a whole hole, a 3×3×3 mesh in place of the four k-points changed the cross-section by 1% on average, and moved the edge and peaks by at most 0.1 eV, though a faint peak can come or go. No larger cell was tried, and no second code has repeated a spectrum. Six measured peaks of crystalline β-Ga₂O₃, In₂O₃ and Mg(OH)₂ were compared with our nearest ones. On the scale that we had fixed beforehand, from the highest peaks of ZnO and MgO, r²SCAN's with a whole hole were 1.0 eV off on average, or 30% of the peaks' spacing, which misses our bar of 15%. That matched different peaks of MgO, so after seeing the spectra we set the scale here on ZnO alone. On it the miss is 0.5 eV (15%) with a whole hole in either functional, which is no fresh test. Half a hole does as well on the oxides, but gives no separate first peak in the hydroxide. The heights weren't checked, and we found no measured spectrum of a film like these or of a defect."], "members": [{"member": "cell 1, O 131 (InGa3)", "r²SCAN, whole hole": 538.44, "r²SCAN, half a hole": 538.7, "LAK, whole hole": 538.43}, {"member": "cell 1, O 137 (Ga2Zn)", "r²SCAN, whole hole": 539.04, "r²SCAN, half a hole": 539.37, "LAK, whole hole": 539.01}, {"member": "cell 1, O 141 (InGaZn2)", "r²SCAN, whole hole": 538.32, "r²SCAN, half a hole": 538.58, "LAK, whole hole": 538.28}, {"member": "cell 1, O 148 (In3Zn)", "r²SCAN, whole hole": 538.28, "r²SCAN, half a hole": 538.44, "LAK, whole hole": 538.28}, {"member": "cell 1, O 151 (GaZn2)", "r²SCAN, whole hole": 538.39, "r²SCAN, half a hole": 538.6, "LAK, whole hole": 538.33}, {"member": "cell 1, O 159 (In3Zn)", "r²SCAN, whole hole": 538.09, "r²SCAN, half a hole": 538.23, "LAK, whole hole": 538.08}, {"member": "cell 1, O 86 (In3Zn)", "r²SCAN, whole hole": 538.47, "r²SCAN, half a hole": 538.68, "LAK, whole hole": 538.47}, {"member": "cell 1, O 99 (InZn3)", "r²SCAN, whole hole": 538.75, "r²SCAN, half a hole": 538.89, "LAK, whole hole": 538.73}, {"member": "cell 2, O 100 (InGaZn2)", "r²SCAN, whole hole": 538.67, "r²SCAN, half a hole": 538.89, "LAK, whole hole": 538.66}, {"member": "cell 2, O 110 (GaZn2)", "r²SCAN, whole hole": 538.81, "r²SCAN, half a hole": 539.19, "LAK, whole hole": 538.75}, {"member": "cell 2, O 144 (In2Zn2)", "r²SCAN, whole hole": 538.32, "r²SCAN, half a hole": 538.47, "LAK, whole hole": 538.28}, {"member": "cell 2, O 147 (InGaZn2)", "r²SCAN, whole hole": 538.39, "r²SCAN, half a hole": 538.76, "LAK, whole hole": 538.37}, {"member": "cell 2, O 73 (In2Zn2)", "r²SCAN, whole hole": 538.18, "r²SCAN, half a hole": 538.33, "LAK, whole hole": 538.14}, {"member": "cell 2, O 87 (Ga2Zn2)", "r²SCAN, whole hole": 538.61, "r²SCAN, half a hole": 538.87, "LAK, whole hole": 538.58}, {"member": "cell 2, O 93 (In3Zn)", "r²SCAN, whole hole": 538.0, "r²SCAN, half a hole": 538.13, "LAK, whole hole": 537.97}, {"member": "cell 2, O 94 (InZn3)", "r²SCAN, whole hole": 538.32, "r²SCAN, half a hole": 538.56, "LAK, whole hole": 538.27}, {"member": "cell 3, O 113 (InGaZn2)", "r²SCAN, whole hole": 538.32, "r²SCAN, half a hole": 538.64, "LAK, whole hole": 538.29}, {"member": "cell 3, O 123 (In2GaZn)", "r²SCAN, whole hole": 538.85, "r²SCAN, half a hole": 539.18, "LAK, whole hole": 538.85}, {"member": "cell 3, O 133 (In2Zn2)", "r²SCAN, whole hole": 538.61, "r²SCAN, half a hole": 538.77, "LAK, whole hole": 538.55}, {"member": "cell 3, O 143 (In2GaZn)", "r²SCAN, whole hole": 538.59, "r²SCAN, half a hole": 538.83, "LAK, whole hole": 538.54}, {"member": "cell 3, O 85 (InGaZn)", "r²SCAN, whole hole": 538.6, "r²SCAN, half a hole": 538.85, "LAK, whole hole": 538.57}, {"member": "cell 3, O 87 (In3Zn)", "r²SCAN, whole hole": 538.74, "r²SCAN, half a hole": 538.85, "LAK, whole hole": 538.72}, {"member": "cell 3, O 95 (InGaZn2)", "r²SCAN, whole hole": 538.6, "r²SCAN, half a hole": 538.91, "LAK, whole hole": 538.56}, {"member": "cell 3, O 99 (GaZn3)", "r²SCAN, whole hole": 538.36, "r²SCAN, half a hole": 538.73, "LAK, whole hole": 538.32}, {"member": "cell 4, O 100 (Zn4)", "r²SCAN, whole hole": 538.6, "r²SCAN, half a hole": 538.9, "LAK, whole hole": 538.55}, {"member": "cell 4, O 105 (In2Zn2)", "r²SCAN, whole hole": 538.01, "r²SCAN, half a hole": 538.13, "LAK, whole hole": 537.99}, {"member": "cell 4, O 119 (InGaZn)", "r²SCAN, whole hole": 538.42, "r²SCAN, half a hole": 538.62, "LAK, whole hole": 538.39}, {"member": "cell 4, O 127 (In2Zn2)", "r²SCAN, whole hole": 538.51, "r²SCAN, half a hole": 538.64, "LAK, whole hole": 538.48}, {"member": "cell 4, O 146 (In2Zn2)", "r²SCAN, whole hole": 538.57, "r²SCAN, half a hole": 538.82, "LAK, whole hole": 538.52}, {"member": "cell 4, O 78 (In3)", "r²SCAN, whole hole": 538.45, "r²SCAN, half a hole": 538.6, "LAK, whole hole": 538.44}, {"member": "cell 4, O 87 (In4)", "r²SCAN, whole hole": 538.16, "r²SCAN, half a hole": 538.14, "LAK, whole hole": 538.16}, {"member": "cell 4, O 94 (InGaZn3)", "r²SCAN, whole hole": 538.11, "r²SCAN, half a hole": 538.42, "LAK, whole hole": 538.08}, {"member": "cell 5, O 121 (GaZn3)", "r²SCAN, whole hole": 538.44, "r²SCAN, half a hole": 538.76, "LAK, whole hole": 538.39}, {"member": "cell 5, O 125 (InZn2)", "r²SCAN, whole hole": 538.41, "r²SCAN, half a hole": 538.6, "LAK, whole hole": 538.28}, {"member": "cell 5, O 134 (GaZn3)", "r²SCAN, whole hole": 538.45, "r²SCAN, half a hole": 538.81, "LAK, whole hole": 538.42}, {"member": "cell 5, O 143 (InGaZn)", "r²SCAN, whole hole": 538.38, "r²SCAN, half a hole": 538.64, "LAK, whole hole": 538.35}, {"member": "cell 5, O 147 (InGaZn2)", "r²SCAN, whole hole": 538.63, "r²SCAN, half a hole": 538.95, "LAK, whole hole": 538.58}, {"member": "cell 5, O 75 (InZn3)", "r²SCAN, whole hole": 538.61, "r²SCAN, half a hole": 538.88, "LAK, whole hole": 538.57}, {"member": "cell 5, O 95 (In2GaZn)", "r²SCAN, whole hole": 538.4, "r²SCAN, half a hole": 538.7, "LAK, whole hole": 538.37}, {"member": "cell 5, O 97 (InGaZn2)", "r²SCAN, whole hole": 539.06, "r²SCAN, half a hole": 539.42, "LAK, whole hole": 539.03}, {"member": "cell 6, O 104 (InGaZn2)", "r²SCAN, whole hole": 538.43, "r²SCAN, half a hole": 538.69, "LAK, whole hole": 538.42}, {"member": "cell 6, O 110 (In2Zn2)", "r²SCAN, whole hole": 538.24, "r²SCAN, half a hole": 538.54, "LAK, whole hole": 538.25}, {"member": "cell 6, O 113 (InGaZn)", "r²SCAN, whole hole": 538.14, "r²SCAN, half a hole": 538.4, "LAK, whole hole": 538.1}, {"member": "cell 6, O 119 (In3Zn)", "r²SCAN, whole hole": 538.06, "r²SCAN, half a hole": 538.12, "LAK, whole hole": 538.05}, {"member": "cell 6, O 131 (InGaZn2)", "r²SCAN, whole hole": 538.06, "r²SCAN, half a hole": 538.33, "LAK, whole hole": 538.0}, {"member": "cell 6, O 160 (InGaZn2)", "r²SCAN, whole hole": 538.39, "r²SCAN, half a hole": 538.74, "LAK, whole hole": 538.35}, {"member": "cell 6, O 86 (In2GaZn)", "r²SCAN, whole hole": 539.11, "r²SCAN, half a hole": 539.31, "LAK, whole hole": 539.09}, {"member": "cell 6, O 95 (In2Ga)", "r²SCAN, whole hole": 538.62, "r²SCAN, half a hole": 538.73, "LAK, whole hole": 538.6}, {"member": "cell 7, O 102 (InZn3)", "r²SCAN, whole hole": 538.77, "r²SCAN, half a hole": 539.02, "LAK, whole hole": 538.7}, {"member": "cell 7, O 117 (InGaZn2)", "r²SCAN, whole hole": 538.24, "r²SCAN, half a hole": 538.58, "LAK, whole hole": 538.19}, {"member": "cell 7, O 153 (Ga2Zn2)", "r²SCAN, whole hole": 538.79, "r²SCAN, half a hole": 539.17, "LAK, whole hole": 538.76}, {"member": "cell 7, O 156 (In2GaZn)", "r²SCAN, whole hole": 538.28, "r²SCAN, half a hole": 538.58, "LAK, whole hole": 538.26}, {"member": "cell 7, O 77 (InZn2)", "r²SCAN, whole hole": 538.77, "r²SCAN, half a hole": 539.03, "LAK, whole hole": 538.7}, {"member": "cell 7, O 78 (In2Zn2)", "r²SCAN, whole hole": 538.19, "r²SCAN, half a hole": 538.33, "LAK, whole hole": 538.11}, {"member": "cell 7, O 80 (GaZn2)", "r²SCAN, whole hole": 538.85, "r²SCAN, half a hole": 539.15, "LAK, whole hole": 538.77}, {"member": "cell 7, O 92 (In4Zn)", "r²SCAN, whole hole": 537.8, "r²SCAN, half a hole": 537.93, "LAK, whole hole": 537.79}], "agreement": {"margin": 0.1, "all methods": {"on_each_member's_sign": {"agree": 56, "disagree": 0}, "on_each_pair's_order": {"agree": 1104, "disagree": 3, "too_close_to_tell": 433}}, "r²SCAN, half a hole against r²SCAN, whole hole": {"on_each_member's_sign": {"agree": 56, "disagree": 0}, "on_each_pair's_order": {"agree": 1131, "disagree": 1, "too_close_to_tell": 408}, "mean_difference": 0.24, "mean_absolute_difference_as_percent_of_the_mean_size": 0.0, "mean_absolute_difference_in_changes_between_members_as_percent_of_their_mean_size": 32.3}, "LAK, whole hole against r²SCAN, whole hole": {"on_each_member's_sign": {"agree": 56, "disagree": 0}, "on_each_pair's_order": {"agree": 1202, "disagree": 0, "too_close_to_tell": 338}, "mean_difference": -0.0345, "mean_absolute_difference_as_percent_of_the_mean_size": 0.0, "mean_absolute_difference_in_changes_between_members_as_percent_of_their_mean_size": 8.3}}}]}